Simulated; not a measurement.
{"formula": "La5RhGa2", "space_group": "Pbam", "property": "electric field gradients and quadrupole couplings", "method": {"name": "r²SCAN", "program": "dft", "known_error": "In our tests on 74 crystals, 83 quadrupole couplings of various elements lay typically 10% from the measured ones, and within 25% four times in five, though small ones can be far off."}, "notes": ["The gradients are for atoms at rest. Vzz is the tensor's principal value of largest size. A coupling is the size of eQVzz/h, for the isotope's tabulated quadrupole moment Q (Stone, IAEA, INDC(NDS)-0833, 2021). A site's number counts its element's sites in the structure's order.", "At La1, La2, La3 and Rh, a coarser mesh of k-points may change the gradient by up to a quarter, or by 0.04 × 10²¹ V/m² where it is small."], "caution": "Some of these results are doubtful; see the notes after them.", "structure": {"cell": {"a": 8.054, "b": 12.255, "c": 4.802}, "sites": [["La", "2a", 0, 0, 0], ["La", "4g", 0.1409, 0.2961, 0], ["La", "4h", 0.1889, 0.5773, 0.5], ["Rh", "2c", 0, 0.5, 0], ["Ga", "4h", 0.0747, 0.8329, 0.5]], "relaxed_in": "r²SCAN", "starting_structure": "a calculated one from the Alexandria database"}, "values": {"sites": {"La1": {"Vzz_1e21_V_per_m2": 20.6, "asymmetry": 0.13, "isotope": "139La", "quadrupole_coupling_size_MHz": 103, "highest_NQR_line_MHz": 22.0}, "La2": {"Vzz_1e21_V_per_m2": 16.9, "asymmetry": 0.05, "isotope": "139La", "quadrupole_coupling_size_MHz": 84.2, "highest_NQR_line_MHz": 18.0}, "La3": {"Vzz_1e21_V_per_m2": -5.14, "asymmetry": 0.94, "isotope": "139La", "quadrupole_coupling_size_MHz": 25.6, "highest_NQR_line_MHz": 4.96}, "Rh": {"Vzz_1e21_V_per_m2": 16.2, "asymmetry": 0.47}, "Ga": {"Vzz_1e21_V_per_m2": 2.27, "asymmetry": 0.58, "Vzz_axis": "at 76° to its shortest bond (to La)", "isotope": "69Ga", "quadrupole_coupling_size_MHz": 9.37, "highest_NQR_line_MHz": 4.94}}}, "ground_state": {"method": "r²SCAN", "program": "dft", "energy_above_hull_meV_per_atom": 6, "magnetic_order": "none"}, "notes_on_the_results": {"notes": ["By Löwdin's projections, Ga's p orbital along the axis of Vzz holds 0.81 electrons, and the two across it 0.81 each on average. These counts move charge from anions to cations, so they compare only between sites with like neighbours, and to about 0.03 electron. In our tests an imbalance of under 0.2 electron followed the gradient poorly.", "Where the asymmetry is near 1, Vzz's sign and axis say little."]}, "run_times": {"this_property": ["r²SCAN single point with electric field gradients, 2 runs (16 atoms): 21 s (192 k-points) and 30 s (400 k-points) on 16 vCPUs (AMD EPYC).", "r²SCAN single point (16 atoms, 192 k-points): 26 s on 16 vCPUs (AMD EPYC).", "Together these used 21 vCPU-minutes."]}}